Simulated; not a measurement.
{"formula": "K2HfF6", "space_group": "Fm-3m", "property": "refractive index and optical absorption", "method": {"name": "r²SCAN by independent particles, moved to HSE06's gap, without excitons, local fields, phonons or spin–orbit coupling", "program": "dft", "known_error": "In our tests on 54 crystals with direct gaps over 1.2 eV, it missed the refractive index measured below the gap by 3% on average, while Abbe numbers were about a quarter too high, and absorption near the edge was often only half the measured."}, "notes": ["The onsets rest on HSE06's gap, which is too narrow in such halides, and leave out excitons, which lower a real edge and so take back part of that error. In our tests on five, that gap lay from 1.5 eV under the measured edge of absorption to 0.3 above it.", "The remaining notes are on the crystal's structure and ground state.", "A real form can lie above another if it is made at high pressure or temperature. DFT can also misrank two forms, as r²SCAN puts rutile above anatase, and hcp Co above bcc.", "The gap of a halide in r²SCAN is typically 25 to 35% too narrow, by our tests."], "structure": {"cell": {"a": 8.506}, "sites": [["K", "8c", 0.25, 0.25, 0.25], ["Hf", "4a", 0, 0, 0], ["F", "24e", 0.2342, 0, 0]], "relaxed_in": "r²SCAN", "starting_structure": "a calculated one from the Materials Project"}, "values": {"refractive_index_at_long_wavelengths": 1.43, "electronic_permittivity": 2.06, "refractive_index_at_589_nm": 1.44, "abbe_number": 92, "onset_of_direct_absorption_at_1_per_μm_eV": 9.42, "onset_above_band_gap_eV": 0.1, "onset_of_direct_absorption_at_10_per_μm_eV": 9.97, "direct_absorption_at_589_nm_per_μm": 0, "efficiency_of_an_ideal_solar_cell_0.5_μm_thick_by_direct_absorption_percent": 0.0}, "measured": ["Measured on K2HfF6 (C2/c): refractive index 1.461 (at 589 nm, middle principal value).", "Measured on K2HfF6 (monoclinic, C2/c): refractive index 1.461 (single crystal, greatest principal value)."], "ground_state": {"method": "r²SCAN", "program": "dft", "energy_above_hull_meV_per_atom": 92, "magnetic_order": "none"}, "notes_on_the_results": {"notes": ["Every transition is moved up by 1.24 eV, which makes the least direct gap 9.32 eV, as in HSE06. That is also its band gap.", "The transition across r²SCAN's least direct gap, at Γ, is forbidden or nearly so: its Kane energy 2|p|²/m is under 0.01 eV. The first transition at that point whose mean Kane energy is 1 eV or more lies 0.09 eV higher.", "Up to 16 eV, the mean ε₂, smoothed by 0.1 eV, has peaks of 4.9 at 10.6 eV, 2.4 at 13.0 eV and 3.9 at 15.2 eV.", "The remaining notes are on the crystal's structure and ground state.", "The crystal lies 92 meV per atom above another structure of this formula, one from the Materials Project in space group C2/c."]}, "run_times": {"this_property": ["HSE06 single point with band energies (9 atoms, 3×3×3 k-mesh, bands at 3 k-points): 6 s on 16 vCPUs (AMD EPYC 9R45).", "r²SCAN single point with independent-particle optics (9 atoms, 5×5×5 k-mesh, 87 bands, k·p interpolation between the k-points): 37 s on 4 vCPUs (AMD EPYC).", "r²SCAN single point with independent-particle optics (9 atoms, 5×5×5 k-mesh, 1 k-point for the optics, 31 empty bands): 7 s on 4 vCPUs (AMD EPYC).", "Together these used 4.5 vCPU-minutes."]}}